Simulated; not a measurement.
{"formula": "LaAs2P3", "space_group": "P2_1/m", "property": "point defect", "of": {"defect": "S on P's site", "site": ["P", "2e", 0.2837, 0.25, 0.9325]}, "method": {"name": "r²SCAN supercell at one k-point, searched from several starting structures in PBEsol, corrected for its size, and set against HSE06's band edges", "program": "VASP 6.6.1, with our DFT code for the band edges and the permittivity, and pydefect 0.10.1 for the correction", "known_error": "Twenty donors' levels were 0.15 eV from measured ones on average, but the seven deeper than 0.1 eV were 0.4 off and the worst 1.4; formation energies were 0.5 eV off for Schottky and Frenkel pairs, nearly all in halides, and a like calculation of neutral oxygen vacancies was 0.8 eV off; those tests had no host whose gap r²SCAN closes."}, "notes": ["Charges from +3 to −1 were calculated, in a supercell of 48 atoms whose images lie 9.9 Å apart. There, at one mean-value k-point, away from Γ, VASP relaxed 19 defect structures with PBEsol, and then, with r²SCAN, the best at each charge that the defect held. A relaxation stops, often at its first step in the second functional, once it is predicted to gain under 4 meV more in the first or 8 meV in the second, and that gain is counted. One that runs out of steps may have up to 50 meV left. The size correction (after Kumagai and Oba) uses a static permittivity of 15 to 20 by axis, from our DFT code's perturbation theory with r²SCAN. That functional gives this crystal next to no gap, so the permittivity is a rough one, from a coarse k-mesh that avoids the points of high symmetry, and with the response to a field in HSE06. Of two sites it is on the one that is lowest at a charge of +1, by 0.93 eV in PBEsol. Its other charges were started only there, and on another site its levels may differ."], "caution": "Some of these results are doubtful; see the notes after them.", "values": {"host_band_gap_eV": 0.09, "stable_charges": [0, -1], "transition_levels": [{"charges": "0/-1", "above_valence_band_eV": 0.02, "below_conduction_band_eV": 0.07, "kind": "shallow acceptor"}], "formation_energy_with_fermi_level_at_valence_band_top_eV": {"+1": 2.23, "0": 1.95, "-1": 1.96}, "formation_energy_with_fermi_level_in_mid_gap_eV": 1.92, "growth_for_these_energies": {"favours_the_defect": "most", "chemical_potentials_from_elements_at_0_K_eV": {"S": -2.0, "P": -0.09}, "in_equilibrium_with": ["the phases into which the crystal would decompose, in its place", "elemental As", "solid LaAs₂ from the Materials Project", "solid LaP₅ from the Materials Project", "solid LaAsS"]}}, "structure": {"cell": {"a": 4.967, "b": 9.854, "c": 5.771, "beta": 107.26}, "sites": [["La", "2e", 0.0807, 0.25, 0.3861], ["As", "4f", 0.2785, 0.5517, 0.3778], ["P", "2e", 0.2837, 0.25, 0.9325], ["P", "4f", 0.3841, 0.593, 0.0219]], "relaxed_in": "r²SCAN", "starting_structure": "a calculated one, made by putting other elements into a structure from the Materials Project or the Crystallography Open Database and relaxing it with the learned potential PET-OMat"}, "ground_state": {"method": "r²SCAN", "program": "our DFT code", "energy_above_hull_meV_per_atom": 11, "magnetic_order": "none"}, "notes_on_the_results": {"notes": ["Aligned by the mean electrostatic potential, HSE06's valence-band top lies 0.10 eV below r²SCAN's, and its conduction-band bottom 0.08 eV above r²SCAN's, whose bands overlap by 0.09 eV with the supercell's settings. Since its bands meet or nearly do, r²SCAN's edges needn't be the same states as HSE06's, so whatever rests on them is rough. Unless it is said below, a deep level stays put while those edges move, so its depth changes by that edge's shift.", "The level (0/−1) is shallow: no deeper state of its hole was found by a search that began in PBEsol, and a hydrogen-like model with a calculated band mass of 0.45 free-electron masses binds it by roughly 0.019 eV. No positive state was found to be stable in the gap (though the crossing (+1/−1) lies only 0.13 eV inside the valence band).", "At a charge of −1, it has 1 P at 2.12 Å, where P had 2 P at 2.22 Å (of which 1 P is now 3.56 Å away), and lies 0.4 Å off the site, and one P atom has moved 1.0 Å away from the defect's site.", "At a charge of +1 it or the atoms near it can rearrange, but the best such structure that was found misses being stable by 0.28 eV where it comes nearest: it has 1 P at 2.12 Å, where P had 2 P at 2.22 Å (of which 1 P is now 3.11 Å away), and lies 0.3 Å off the site.", "These energies put the crystal 11 meV per atom above its competing phases of other formulas, which is within the functional's error, so it is taken as level with them, which narrows the chemical potentials' range or fixes them.", "Much of the conduction-band bottom lies on La, whose 4f levels r²SCAN misplaces, so the defect's levels are less sure than usual.", "The level (0/−1) lies so near the conduction-band bottom that the charge −1 may not be stable. With so narrow a gap in r²SCAN the bands are far from parabolic, so the band mass is rough, and so is a shallow level's depth. Only the nearest neighbours are listed, so longer bonds may be left out.", "The remaining notes are on the crystal's structure and ground state.", "The ground state's bands, in r²SCAN, touch or overlap only slightly, and that functional can close a real gap."]}, "run_times": {"this_property": ["Our DFT code, r²SCAN single point (12 atoms, 40 k-points): 13 s on 4 vCPUs (Intel Xeon Platinum 8259CL).", "Our DFT code, HSE06 single point with band energies, 2 runs (12 atoms, 72 k-points): 3.0 min (bands at 5 k-points) and 4.8 min (bands at 4 k-points) on 16 vCPUs (AMD EPYC).", "Our DFT code, r²SCAN single point with band energies (12 atoms, 90 k-points, bands at 4 k-points): 10 s on 4 vCPUs (AMD EPYC 9R45).", "Our DFT code, r²SCAN DFPT permittivity and Born charges with their ground state (12 atoms, 40 k-points): 28 min on 4 vCPUs (Intel Xeon Platinum 8259CL).", "Our DFT code, HSE06 DFPT permittivity and Born charges with their ground state (12 atoms, 40 k-points): 54 min on 32 vCPUs (Intel Xeon).", "Our DFT code, r²SCAN DFPT Γ-point phonons with their ground state (12 atoms, 40 k-points): 45 min on 4 vCPUs (Intel Xeon 6975P-C).", "pydefect, finite-size charge corrections, 17 runs: 2 to 3 s each on 4 vCPUs (AMD EPYC), summing to 45 s.", "Its runs, timed or not, include those on the perfect crystal, and any on an element, but not those behind its hull of competing phases."]}}